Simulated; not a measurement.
{"formula": "Ti5Fe4Al", "space_group": "P4/mmm", "property": "plasma frequency and Fermi velocity", "method": {"name": "r²SCAN", "program": "The DFT code and BoltzTraP2 26.3.1", "known_error": "In our tests on 28 metals, its plasma frequencies missed the measured ones by 13% in the median and were mostly too high, most of all in the magnets Fe and FeSn, at 1.7 and 2.6 times the measured."}, "notes": ["BoltzTraP2 interpolated the bands from 366 irreducible k-points. The sums over the Fermi surface are at 300 K, without spin–orbit coupling. The plasma frequency is Drude's, unscreened. All electrons are taken to have one mean free path λ, which isn't calculated. Correlations that make electrons heavier are left out.", "These are the figures of the magnetic order that is given, and can change much with that order.", "The remaining notes are on the crystal's structure and ground state.", "r²SCAN puts the magnetic metals Cr, Fe and Co too low in energy beside many of their compounds, so one that has been made can seem unstable, most of all where that element is among its competing phases.", "r²SCAN can give a metal moments that are too large, or that the real one lacks, and can choose the wrong order."], "caution": "The crystal's structure or ground state is in some doubt; see the notes after the results.", "values": {"plasma_frequency_eV": 3.63, "rms_fermi_velocity_1e5_m_per_s": 3.55, "resistivity_times_mean_free_path_1e-16_ohm_m2": 15.7, "lowest_plasma_frequency_eV": 2.36, "highest_plasma_frequency_eV": 4.12, "resistivity_times_mean_free_path_along_best_axis_1e-16_ohm_m2": 12.6, "resistivity_times_mean_free_path_along_worst_axis_1e-16_ohm_m2": 30.6, "spin_polarisation_of_current_percent": 72}, "structure": {"cell": {"a": 3.036, "c": 15.182}, "sites": [["Ti", "1a", 0, 0, 0], ["Ti", "2g", 0, 0, 0.1949], ["Ti", "2g", 0, 0, 0.3854], ["Fe", "2h", 0.5, 0.5, 0.0984], ["Fe", "2h", 0.5, 0.5, 0.2976], ["Al", "1d", 0.5, 0.5, 0.5]], "relaxed_in": "r²SCAN", "starting_structure": "a calculated one from the Alexandria database"}, "ground_state": {"method": "r²SCAN", "program": "dft", "energy_above_hull_meV_per_atom": 19, "magnetic_order": "ferrimagnetic", "kind_of_order_is_decided_in_this_method": false}, "notes_on_the_results": {"notes": ["The plasma frequency is 4.12 eV in the ab plane and 2.36 along c, with a root mean square of 3.63.", "The resistivity times λ is 12.6 × 10⁻¹⁶ Ω m² in the ab plane and 30.6 along c, with a harmonic mean of 15.7.", "The mean plasma frequency is 3.37 eV for the majority spin and 1.37 eV for the minority spin, which add in squares. In these sums the two spins have 0.29 and 0.27 states per eV and atom, with root-mean-square velocities of 4.55 and 1.94 × 10⁵ m/s. With one relaxation time, the current's spin polarisation is 72%, in favour of the majority spin.", "The remaining notes are on the crystal's structure and ground state.", "The magnetic order is undecided, since the lowest states are too close to rank with confidence."]}, "run_times": {"this_property": ["r²SCAN single point with band energies, 5 runs (10 atoms, 676 k-points, spin-polarised): from 17 s (bands at 63 k-points) to 28 s (bands at 320 k-points) on 16 vCPUs (AMD EPYC), summing to 2.0 min.", "BoltzTraP2, band interpolation and Boltzmann transport, 3 runs (10 atoms): from 9 s (22 bands, 63 irreducible k-points) to 13 s (24 bands, 366 irreducible k-points) on 4 vCPUs (AMD EPYC), summing to 35 s.", "Together these used 34 vCPU-minutes."]}}